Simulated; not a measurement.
{"formula": "CaTiO3", "space_group": "P2_1/c", "property": "relaxed structure and formation energy", "method": {"name": "r²SCAN", "program": "dft", "known_error": "On oxides and halides in our tests, it missed measured formation enthalpies by 0.07 eV per atom and volumes by 1% on average. Its competing phases and elements may have used any of our builds. Put on one zero, their energies agreed within 0.13 meV per atom in nine of ten, but about one magnetic run in fifty ended in another state."}, "notes": ["A learned potential took the relaxation's first steps, and DFT finished it. No distortion of lower symmetry was looked for, except any that an order of spins or orbitals brings, so the crystal may be unstable against one.", "The hull is built from a list of measured and predicted phases of these elements, in the same method. Most of those were relaxed by a learned potential and then loosely by DFT, which in a few left the potential's cell as it was.", "In our tests the cohesive energies of 22 transition metals missed by 0.4 eV per atom on average, and a compound carries its elements' errors in proportion.", "A label such as O1 counts that element's sites, in the structure's order.", "The formation energy is relative to fcc Ca, ω-Ti (lower in r²SCAN than its usual form) and O₂ molecules.", "In a wide-gap oxide of Ti, V, Nb, Ta, Mo or W, the gap in r²SCAN is typically 0 to 15% below the measured edge of absorption, by our tests."], "values": {"formation_energy_eV_per_atom": -3.354, "energy_above_hull_meV_per_atom": 93, "cohesive_energy_eV_per_atom": 6.41, "band_gap_eV": 4.07, "gap_is_direct": false, "least_direct_gap_eV": 4.1, "density_g_per_cm3": 3.51, "volume_Å3_per_atom": 12.86, "magnetic_order": "none", "dimensions_of_bonding": 3, "is_polar": false, "nearest_neighbours_Å": {"Ti–O": 1.8, "Ca–O": 2.28}, "neighbours": {"Ca": "7 O (6 at 2.28 to 2.49 and 1 at 2.93 Å)", "Ti": "5 O at 1.80 to 2.11 Å [TiO₅ square pyramid]", "O1": "1 Ti at 1.82 Å and 3 Ca (1 at 2.32, 1 at 2.38 and 1 at 2.49 Å)", "O2": "2 Ti at 1.89 and 1.99 Å (101° apart) and 2 Ca at 2.28 and 2.39 Å", "O3": "2 Ti at 1.80 and 2.11 Å (132° apart) and 2 Ca at 2.38 and 2.93 Å"}, "shortest_distances_of_other_pairs_Å": {"Ti–Ti": 2.99, "Ca–Ca": 3.31, "Ca–Ti": 3.34}, "lowest_mixture_of_other_formulas": [{"formula": "Ca4Ti3O10", "space_group": "Pbca", "share_of_atoms": 0.567, "formation_energy_eV_per_atom": -3.415, "structure_is_from": "the Materials Project"}, {"formula": "Ca2Ti3O8", "space_group": "C2/m", "share_of_atoms": 0.433, "formation_energy_eV_per_atom": -3.415, "structure_is_from": "the Materials Project"}], "energy_above_that_mixture_meV_per_atom": 60}, "measured": ["Measured on CaTiO3 (perovskite, Pnma): band gap 3.49 eV (commercial sample).", "Measured on CaTiO3 (Pnma): band gap 3.4 eV (ceramic, approximate).", "Measured on CaTiO3 (orthorhombic phase II, Pnma): density 4.1 g/cm³ (298 K).", "Measured on CaTiO3 (Pnma): density 3.98 g/cm³ (298 K).", "Measured on CaTiO3 (perovskite, Pnma): density 3.98 g/cm³.", "Measured on CaTiO3 (Pnma): formation enthalpy -1658.5 kJ/mol (298 K).", "Measured on CaTiO3 (Pnma): formation enthalpy -1660.6 kJ/mol (298 K).", "Measured on CaTiO3 (β): formation enthalpy -1660.6 kJ/mol (298 K).", "Measured on CaTiO3 (orthorhombic perovskite, Pnma): smallest direct gap 3.5 eV (Gamma-Gamma, approximate).", "Measured on CaTiO3 (Pnma): volume 11.18 Å³/atom (diffraction).", "Measured on CaTiO3 (Pnma): volume 11.18 Å³/atom (298 K, diffraction)."], "structure": {"cell": {"a": 6.336, "b": 6.02, "c": 7.877, "beta": 121.11}, "sites": [["Ca", "4e", 0.0985, 0.0967, 0.3451], ["Ti", "4e", 0.4033, 0.6272, 0.6082], ["O", "4e", 0.1033, 0.7375, 0.9935], ["O", "4e", 0.2871, 0.0679, 0.89], ["O", "4e", 0.443, 0.0525, 0.305]], "relaxed_in": "r²SCAN", "before_relaxation": {"source": "a calculated one from the Open Quantum Materials Database", "space_group": "P2_1/c", "cell": {"a": 6.278, "b": 6.038, "c": 7.852, "beta": 121.23}, "sites": [["Ca", "4e", 0.1013, 0.0932, 0.3462], ["Ti", "4e", 0.4036, 0.6292, 0.6088], ["O", "4e", 0.0948, 0.7386, 0.9917], ["O", "4e", 0.2841, 0.0701, 0.8896], ["O", "4e", 0.4489, 0.0504, 0.3119]]}}, "notes_on_the_results": {"notes": ["Through its 7 O, Ca shares edges with 4 Ca and 3 Ti, and corners with 2 Ca and 5 Ti. Through its 5 O, Ti shares edges with 3 Ca and 1 Ti, and corners with 5 Ca and 2 Ti (Ti–O–Ti 132°).", "The crystal lies 93 meV per atom above another structure of this formula, a measured one (COD 1567488) in space group Pnma. That structure has a formation energy of −3.447 eV per atom and 11.1 Å³ per atom, and is listed with 20 atoms in its primitive cell. On its own mesh of k-points, that structure's gap is 2.8 eV in r²SCAN.", "No moments survive from a start with parallel spins.", "The band gap is indirect, from a point near k = (0.21, 0, −0.47) to a point near k = (0.02, 0, 0.33). At their nearest, the two edges' k-points lie 0.22 Å⁻¹ apart. The least direct gap lies at a point near k = (0.13, 0, −0.42). Here k is in the reciprocal axes of the conventional cell."]}, "run_times": {"relaxation_and_ground_state": ["The learned potential PET-MAD, first guess at the structure, which DFT may not use (20 atoms): 16 s on 4 vCPUs (AMD EPYC).", "r²SCAN single point (20 atoms, 36 k-points, spin-polarised): 16 s on 4 vCPUs (AMD EPYC).", "r²SCAN single point (20 atoms, 144 k-points): 9 s on 16 vCPUs (AMD EPYC).", "r²SCAN relaxation (20 atoms, 36 k-points, 6 steps): 10 s on 16 vCPUs (AMD EPYC).", "r²SCAN single point with band energies, 2 runs (20 atoms, 36 k-points): 11 s (bands at 33 k-points) and 13 s (bands at 90 k-points) on 16 vCPUs (AMD EPYC).", "Together these used 14 vCPU-minutes."]}}